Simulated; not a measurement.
{"formula": "Sr3LaAu4", "space_group": "Im-3m", "property": "Mössbauer parameters", "of": {"nucleus": "197Au"}, "method": {"name": "r²SCAN", "program": "dft", "known_error": "Those of linear gold(I) were 11 to 38% too small, and those of square-planar gold(III) up to 1.9 mm/s off, most of all where the measured one is near zero."}, "notes": ["Spin–orbit coupling is left out, which can move the gradients at and beside Au. In our tests it moved some heavy elements' by next to nothing, and Bi's in Bi₂Se₃ by over half.", "The line was fitted to shifts from −1.47 to +2.45 mm/s, so one outside that range may be further off."], "values": {"sites": {"Au": {"isomer_shift_mm_per_s": null, "quadrupole_splitting_mm_per_s": -0.3, "Vzz_1e21_V_per_m2": -2.82, "asymmetry": 0, "Vzz_axis": "along ⟨111⟩ (towards a neighbouring La)"}}}, "structure": {"cell": {"a": 7.575}, "sites": [["Sr", "6b", 0, 0.5, 0.5], ["La", "2a", 0, 0, 0], ["Au", "8c", 0.25, 0.25, 0.25]], "relaxed_in": "r²SCAN", "starting_structure": "a calculated one from the Alexandria database"}, "ground_state": {"method": "r²SCAN", "program": "dft", "energy_above_hull_meV_per_atom": 61, "magnetic_order": "none"}, "notes_on_the_results": {"notes": ["The parameters are for atoms at rest. Velocities are for the γ ray of 77.3 keV. The splitting has the sign of eQVzz, for the ground level's tabulated quadrupole moment Q of +547 mb (Stone, IAEA, INDC(NDS)-0833, 2021).", "At Au the isomer shift comes out as +6.87 mm/s.", "At Au, a coarser mesh of k-points changes the quadrupole splitting by 0.02 mm/s.", "By Löwdin's projections in the DFT code, Au's d orbitals hold 9.67 electrons, and dxy + dx²−y² − (dxz + dyz)/2 − dz² is +0.03, with z along the axis of Vzz. These counts move charge from anions to cations, so they compare only between sites with like neighbours, and to about 0.03 electron. A positive imbalance makes Vzz more positive, but uneven p orbitals, which aren't counted, often outweigh it.", "The isomer shift is against a source in Pt, from the density at the nucleus by a straight line that is fitted to the measured shifts of 12 sites. It misses those by nearly a fifth of their range, so the shift isn't given as a value."]}, "run_times": {"this_property": ["r²SCAN single point with electric field gradients (8 atoms, 13×13×13 k-mesh): 42 s on 4 vCPUs (Intel Xeon).", "r²SCAN single point with electric field gradients on a coarser k-mesh as a check (8 atoms, 10×10×10 k-mesh): 21 s on 4 vCPUs (Intel Xeon).", "r²SCAN single point (8 atoms, 8×8×8 k-mesh): 14 s on 4 vCPUs (AMD EPYC).", "Together these used 5.1 vCPU-minutes."]}}